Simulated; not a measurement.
{"formula": "ZrAu4", "space_group": "I4/m", "property": "band gap", "method": {"name": "HSE06, without phonons or spin–orbit coupling", "program": "dft", "known_error": "In our tests HSE06 closed several narrow gaps, of up to 0.3 eV, and an optical one of 0.75 eV. A zero can also be false where the real crystal has a lower symmetry."}, "caution": "The crystal's structure or ground state is in some doubt; see the notes after the results.", "structure": {"cell": {"a": 6.62, "c": 4.116}, "sites": [["Zr", "2a", 0, 0, 0], ["Au", "8h", 0.2036, 0.3953, 0]], "relaxed_in": "r²SCAN", "starting_structure": "a guess, made by putting other elements into another crystal's structure, and relaxing or resizing it with learned potentials"}, "values": {"band_gap_eV": 0.0, "band_gap_with_spin_orbit_eV": null}, "ground_state": {"method": "r²SCAN", "program": "dft", "energy_above_hull_meV_per_atom": 14, "band_gap_eV": 0.0, "band_gap_with_spin_orbit_eV": 0.0, "magnetic_order": "none"}, "notes_on_the_results": {"notes": ["HSE06 with spin–orbit coupling wasn't run, since so plain a metal would have no gap with it either.", "The remaining notes are on the crystal's structure and ground state.", "The crystal lies 14 meV per atom above another structure of this formula, one from the Materials Project in space group Pnma."]}, "run_times": {"this_property": ["HSE06 single point with band energies (5 atoms, 192 k-points, bands at 5 k-points): 10 s on 16 vCPUs (AMD EPYC)."]}}